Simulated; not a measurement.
{"formula": "Na2Pt3Ga", "space_group": "R-3m", "property": "plasma frequency and Fermi velocity", "method": {"name": "r²SCAN", "program": "The DFT code and BoltzTraP2 26.3.1", "known_error": "In our tests on 28 metals, its plasma frequencies missed the measured ones by 13% in the median and were mostly too high, most of all in the magnets Fe and FeSn, at 1.7 and 2.6 times the measured."}, "notes": ["BoltzTraP2 interpolated the bands from 231 irreducible k-points. The sums over the Fermi surface are at 300 K, without spin–orbit coupling. The plasma frequency is Drude's, unscreened. All electrons are taken to have one mean free path λ, which isn't calculated. Correlations that make electrons heavier are left out."], "structure": {"cell": {"a": 5.449, "c": 12.147}, "sites": [["Na", "6c", 0, 0, 0.3793], ["Pt", "9d", 0.5, 0, 0.5], ["Ga", "3a", 0, 0, 0]], "relaxed_in": "r²SCAN", "starting_structure": "a calculated one from the Open Quantum Materials Database"}, "values": {"plasma_frequency_eV": 4.96, "rms_fermi_velocity_1e5_m_per_s": 6.95, "resistivity_times_mean_free_path_1e-16_ohm_m2": 14.5, "lowest_plasma_frequency_eV": 4.52, "highest_plasma_frequency_eV": 5.74, "resistivity_times_mean_free_path_along_best_axis_1e-16_ohm_m2": 10.9, "resistivity_times_mean_free_path_along_worst_axis_1e-16_ohm_m2": 17.5}, "ground_state": {"method": "r²SCAN", "program": "dft", "energy_above_hull_meV_per_atom": 0, "magnetic_order": "none"}, "notes_on_the_results": {"notes": ["The plasma frequency is 4.52 eV in the ab plane and 5.74 along c, with a root mean square of 4.96. On their own k-mesh, these sums have 0.34 states per eV and atom at the Fermi level.", "The resistivity times λ is 17.5 × 10⁻¹⁶ Ω m² in the ab plane and 10.9 along c, with a harmonic mean of 14.5."]}, "run_times": {"this_property": ["r²SCAN single point with band energies, 2 runs (6 atoms, 484 k-points): 14 s (bands at 85 k-points) and 24 s (bands at 231 k-points) on 4 vCPUs (Intel Xeon).", "r²SCAN single point with band energies (6 atoms, 484 k-points, bands at 320 k-points): 26 s on 16 vCPUs (Intel Xeon).", "BoltzTraP2, band interpolation and Boltzmann transport, 2 runs (6 atoms): 7 s (3 bands, 85 irreducible k-points) and 8 s (4 bands, 231 irreducible k-points) on 4 vCPUs (Intel Xeon).", "Together these used 10 vCPU-minutes."]}}